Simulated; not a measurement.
{"formula": "Ag2CdO4", "space_group": "I4_1/a", "property": "point defect", "of": {"defect": "O vacancy"}, "method": {"name": "DD-RSH-CAM supercell at one k-point, with the atoms held where r²SCAN left them after a search in PBEsol, and corrected for its size", "program": "VASP 6.6.1, with our DFT code for the band gap and the permittivities, and pydefect 0.10.1 for the correction", "known_error": "Seven anion vacancies' levels were 0.2 eV from measured ones on average."}, "notes": ["Charges from +2 to −2 were calculated, in a supercell of 70 atoms whose images lie 10.0 Å apart. There, at one mean-value k-point, away from Γ, VASP relaxed nine defect structures with PBEsol, and then, with r²SCAN, the best at each charge that the defect held. A relaxation stops, often at its first step in the second functional, once it is predicted to gain under 4 meV more in the first or 8 meV in the second, and that gain is counted. One that runs out of steps may have up to 50 meV left. The size correction (after Kumagai and Oba) uses a static permittivity of 11.9 to 16.8 by axis.", "In our tests on nine oxides of Zn, Cd or main-group metals, DD-RSH-CAM's gap was always wider than the measured one, by 0.7 eV on average. So this gap may be too wide, and levels may lie nearer one edge or both than is given.", "The remaining notes are on the crystal's structure and ground state.", "The gap of an oxide of Zn, Cd, In or tetravalent Sn in r²SCAN is often half the real one."], "caution": "Some of these results are doubtful; see the notes after them.", "values": {"host_band_gap_eV": 2.57, "stable_charges": [2, 1, 0, -1], "transition_levels": [{"charges": "+2/+1", "above_valence_band_eV": 0.42, "below_conduction_band_eV": 2.16}, {"charges": "+1/0", "above_valence_band_eV": 1.52, "below_conduction_band_eV": 1.06}, {"charges": "0/-1", "above_valence_band_eV": 1.88, "below_conduction_band_eV": 0.7}]}, "structure": {"origin_choice": 2, "cell": {"a": 5.874, "c": 10.033}, "sites": [["Ag", "8c", 0, 0, 0], ["Cd", "4b", 0, 0.25, 0.625], ["O", "16f", 0.1541, 0.0503, 0.8245]], "relaxed_in": "r²SCAN", "starting_structure": "a guess, made by putting other elements into another crystal's structure, and relaxing or resizing it with learned potentials"}, "ground_state": {"method": "r²SCAN", "program": "our DFT code", "energy_above_hull_meV_per_atom": 0, "magnetic_order": "none"}, "notes_on_the_results": {"notes": ["VASP then ran DD-RSH-CAM on five of the defect's structures and on the perfect cell, with the atoms held. Those are the states that were stable in r²SCAN or might become so, and the hybrid hasn't tested any other charge. The valence-band top is the perfect cell's highest level, moved by r²SCAN's step from its k-point to the true top, and the gap of 2.6 eV is DD-RSH-CAM's by our DFT code. DD-RSH-CAM's share of exact exchange falls from 100% at short range to 11% at long range, which is the inverse of the crystal's electronic permittivity, and is half way between at 0.3 Å.", "As the Fermi level rises through the gap, the defect's charge goes from +2 to +1, then 0, then −1. (+2/+1) lies 0.42 eV above the valence-band top and 2.16 eV below the conduction-band bottom. (+1/0) lies 1.52 eV above the valence-band top and 1.06 eV below the conduction-band bottom. (0/−1) lies 1.88 eV above the valence-band top and 0.70 eV below the conduction-band bottom.", "Counting from the valence-band top, the study from r²SCAN's energies, in HSE06's gap of 2.2 eV, has (+2/+1) at 0.64 eV; (+1/0) at 1.11 eV; (0/−1) at 2.00 eV. That puts (+2/+1) 1.51 eV, (+1/0) 1.04 eV and (0/−1) 0.15 eV below HSE06's conduction-band bottom.", "At a charge of +2, its 2 nearest Ag (at first 2.00 Å away) move about 0.05 Å inwards, and its nearest Cd (at first 2.40 Å away) moves about 0.15 Å outwards. At a charge of +1, with one unpaired electron and 68% of the atoms' spin on two O, its 2 nearest Ag (at first 2.00 Å away) move about 0.1 Å inwards, and its nearest Cd (at first 2.40 Å away) moves about 0.15 Å outwards. At a charge of 0, its 2 nearest Ag (at first 2.00 Å away) move about 0.15 Å inwards, and its nearest Cd (at first 2.40 Å away) moves about 0.1 Å outwards. At a charge of −1, with one unpaired electron and 78% of the atoms' spin on two Ag and five O, its 2 nearest Ag (at first 2.00 Å away) move about 0.2 Å inwards, and its nearest Cd (at first 2.40 Å away) moves about 0.1 Å outwards.", "At a charge of −2, DD-RSH-CAM leaves a force of 1.3 eV/Å, net of any in the perfect cell, on an atom of a localised state that misses being stable by 0.50 eV, so that state might gain up to some tenths of an eV by relaxing."]}, "run_times": {"this_property": ["Our DFT code, r²SCAN DFPT permittivity and Born charges with their ground state (14 atoms, 128 k-points, further k-points of its own for the field's response): 15 s on 16 vCPUs (AMD EPYC).", "Our DFT code, RPA@r²SCAN dielectric matrix at one q-point with its ground state (14 atoms, 4 k-points, 722 empty bands, 150 eV screening cutoff): 14 s on 16 vCPUs (AMD EPYC).", "Our DFT code, DD-RSH-CAM single point (14 atoms, 5×5×5 k-mesh): 71 s on 16 vCPUs (AMD EPYC).", "Our DFT code, DD-RSH-CAM's screened stand-in single point with band energies (14 atoms, 5×5×5 k-mesh, bands at 2 k-points): 2.1 min on 16 vCPUs (AMD EPYC).", "Our DFT code, r²SCAN single point (14 atoms, 4×4×4 k-mesh): 5 s on 4 vCPUs (AMD EPYC).", "Our DFT code, HSE06 single point with band energies (14 atoms, 5×5×5 k-mesh, bands at 2 k-points): 81 s on 16 vCPUs (AMD EPYC).", "Our DFT code, r²SCAN single point with band energies (14 atoms, 5×5×5 k-mesh, bands at 4 k-points): 9 s on 4 vCPUs (AMD EPYC).", "Our DFT code, r²SCAN DFPT Γ-point phonons, permittivity and Born charges with their ground state (14 atoms, 128 k-points, further k-points of its own for the field's response): 59 s on 16 vCPUs (AMD EPYC).", "pydefect, finite-size charge corrections, 15 runs: 2 to 5 s each on 4 vCPUs, summing to 34 s.", "Its runs, timed or not, include those on the perfect crystal, and the semilocal search for the defect's structures."]}}